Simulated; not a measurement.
{"formula": "CuFeAlO4", "space_group": "C222_1", "property": "altermagnetism and spin splitting", "method": {"name": "r²SCAN+U (U = 3 eV on Cu and 2.5 eV on Fe)", "program": "dft", "known_error": "Its classing of a given order agreed with a second analysis for all 137 antiferromagnets in our tests, and r²SCAN overstated the largest splitting by 40% in the one metal that we set against photoemission (Yang et al., arXiv:2405.12575)."}, "notes": ["These values belong to the calculated collinear order, which may well not be the real one, and another order would have others.", "In the calculated order, spins are opposed in all of the Cu–Cu pairs at 2.85 Å and in none at 2.89 Å. The real crystal's pattern can be another.", "The remaining notes are on the crystal's structure and ground state.", "In our tests on ten oxides and oxychlorides of divalent Cu, the gap in r²SCAN with a U missed measured ones by 0.4 eV on average, and was from 1.0 too narrow to 0.4 too wide.", "r²SCAN+U can choose the wrong magnetic order, or give one to a crystal that really has none.", "Where Cu is beyond divalent, the gap and the moments can be false: r²SCAN with a U gave both to LaCuO₃, whose films are paramagnetic metals (Wang et al., arXiv:2504.07369, 2025).", "With a U, an order of the d orbitals can distort a crystal far more than it really does."], "values": {"is_altermagnet": true, "largest_spin_moment_within_a_sphere_μB": 3.97, "wave_type": "d", "mean_splitting_in_the_top_1_eV_of_filled_states_eV": 0.021, "mean_splitting_in_the_bottom_1_eV_of_empty_states_eV": 0.002, "largest_splitting_in_those_filled_states_eV": 0.158, "is_clearly_below_other_sorts_of_order": false, "best_other_order_less_best_altermagnet_meV_per_magnetic_atom": null}, "structure": {"cell": {"a": 8.047, "b": 8.602, "c": 8.139}, "sites": [["Cu", "8c", 0.122, 0.1212, 0.123], ["Fe", "8c", 0.1307, 0.3692, 0.3736], ["Al", "4a", 0.7535, 0, 0], ["Al", "4b", 0, 0.736, 0.25], ["O", "8c", 0.1203, 0.1287, 0.3759], ["O", "8c", 0.1211, 0.3893, 0.1311], ["O", "8c", 0.1265, 0.1445, 0.8761], ["O", "8c", 0.1321, 0.3834, 0.6209]], "relaxed_in": "r²SCAN+U (U = 3 eV on Cu and 2.5 eV on Fe)", "starting_structure": "a calculated one from the Open Quantum Materials Database"}, "ground_state": {"method": "r²SCAN+U", "program": "dft", "energy_above_hull_meV_per_atom": 81, "magnetic_order": "antiferromagnetic"}, "notes_on_the_results": {"notes": ["It is an altermagnet, of d-wave type. No translation or inversion takes one spin's atoms to the other's, but a twofold rotation does. So the two spins' bands are split, with a sign that changes across two surfaces through Γ. Of the orders that were searched, the best that isn't an altermagnet came out no higher than it. That compares the best order of each sort on the structure and k-points of the search's rougher runs, and so leaves out what each gains by relaxing. An order that alternates from cell to cell is no altermagnet. For each of the 5 distinct ways to double the cell, the one that is most like this order was also run, with no atom moved from this order's own relaxed structure. The lowest of those, which alternates across the (110) planes, lies 1.9 meV per Cu or Fe atom higher.", "The splittings leave out spin–orbit coupling, and are between each band and the same band of the other spin at its k-point. A mean splitting is over a mesh of 251 k-points that is skewed to keep off the planes where symmetry allows no splitting. The largest splitting found in the top 1 eV of the filled states is 0.16 eV, between −0.32 and −0.16 eV from the valence top, at a point near k = (0.13, 0.69, 0.3). Bands are paired in order of energy, which understates a splitting where they cross. Here k is in the reciprocal axes of the conventional cell.", "Its class and wave type belong to the distorted crystal, and can be others in space group P4_122, with which the relaxation began.", "The remaining notes are on the crystal's structure and ground state.", "The crystal's relaxation began in space group P4_122 with 28 atoms in the primitive cell, and didn't keep that symmetry."]}, "run_times": {"this_property": ["r²SCAN+U single point with band energies (28 atoms, 150 k-points, bands at 125 k-points, spin-polarised): 2.4 min on 16 vCPUs (Intel Xeon).", "r²SCAN+U single point, 6 runs (spin-polarised): from 19 s (28 atoms, 64 k-points) to 70 s (56 atoms, 32 k-points) on 16 vCPUs (Intel Xeon), summing to 4.9 min.", "Together these used 2.0 vCPU-hours."]}}